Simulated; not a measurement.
{"formula": "Sm(OH)2Cl", "space_group": "Pnma", "property": "electronic permittivity and Born charges", "method": {"name": "HSE06 perturbation theory, with the ions held, on the structure from r²SCAN", "program": "our DFT code", "known_error": "In our tests of HSE06 on 19 crystals without moments, the electronic permittivity was typically 2% from the measured one, and at worst 35% too low, but no tested crystal was molecular or hydrogen-bonded or had 4f in the core."}, "notes": ["The indices and the reflectance, at normal incidence, hold well below the gap and above the vibrations, and the polarisability is by Clausius and Mossotti's relation. A single permittivity is a mean over directions, and the single index and the reflectance follow from the mean electronic permittivity. The principal indices are listed lowest first, and the birefringence is their spread.", "Tensors have x along a and y in the plane of a and b, and a Born tensor is that of the atom at its site's listed position, with a row for each direction of the field. An element's sites are numbered in the structure's order.", "The structure's stability wasn't tested in HSE06.", "The remaining notes are on the crystal's structure and ground state.", "Sm is calculated as trivalent, with its 4f electrons held in the core, so their moment and levels are left out. Its PAW file is pslibrary's, regenerated with an added f projector that was set by agreement with VASP.", "Sm's empty 4f level may really lie below the conduction band, and narrow the gap.", "The gap in r²SCAN is usually too narrow, unless a real 4f level lies inside it."], "values": {"electronic_permittivity": 3.21, "refractive_index": 1.79, "principal_refractive_indices": [1.771, 1.793, 1.811], "birefringence": 0.04, "reflectance_below_the_gap": 0.08, "electronic_polarisability_Å3_per_formula_unit": 7.54, "electronic_permittivity_tensor": [[3.21, 0, 0], [0, 3.28, 0], [0, 0, 3.14]], "born_charges_e": [{"site": "Sm", "mean": 3.8, "tensor": [[3.51, 0, 0.1], [0, 4.08, 0], [-0.01, 0, 3.83]]}, {"site": "O1", "mean": -1.71, "tensor": [[-1.51, 0, 0.25], [0, -1.86, 0], [0.33, 0, -1.77]]}, {"site": "O2", "mean": -1.74, "tensor": [[-1.6, 0, 0.28], [0, -1.77, 0], [0.24, 0, -1.85]]}, {"site": "H1", "mean": 0.47, "tensor": [[0.59, 0, 0.14], [0, 0.36, 0], [0.09, 0, 0.45]]}, {"site": "H2", "mean": 0.47, "tensor": [[0.54, 0, 0.03], [0, 0.55, 0], [0.07, 0, 0.32]]}, {"site": "Cl", "mean": -1.28, "tensor": [[-1.52, 0, 0.27], [0, -1.36, 0], [0.27, 0, -0.98]]}]}, "structure": {"cell": {"a": 12.663, "b": 3.752, "c": 6.263}, "sites": [["Sm", "4c", 0.0609, 0.25, 0.2483], ["O", "4c", 0.0444, 0.25, 0.6332], ["O", "4c", 0.4184, 0.25, 0.5003], ["H", "4c", 0.1136, 0.25, 0.6988], ["H", "4c", 0.3475, 0.25, 0.4432], ["Cl", "4c", 0.2809, 0.25, 0.9092]], "relaxed_in": "r²SCAN", "starting_structure": "a measured one from the Crystallography Open Database"}, "ground_state": {"method": "r²SCAN", "program": "our DFT code", "energy_above_hull_meV_per_atom": 0, "magnetic_order_without_4f_moments": "none"}, "run_times": {"this_property": ["Our DFT code, HSE06 single point (24 atoms, 8 k-points): 30 s on 16 vCPUs (AMD EPYC).", "Our DFT code, HSE06 DFPT permittivity and Born charges with their ground state (24 atoms, 8 k-points): 3.5 min on 16 vCPUs (AMD EPYC).", "Together these used 64 vCPU-minutes."]}}